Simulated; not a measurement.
{"formula": "MgAu6In", "space_group": "I4/mmm", "property": "Bader charges", "method": {"name": "r²SCAN, with Bader's analysis of the density", "program": "our DFT code", "known_error": "In our tests on over 100 crystals, our DFT code's and VASP's mean charges of an element differed by 0.01 e in the median, and by about 0.3 e at most, in perchlorates, where our DFT code's match a calculation with all the electrons."}, "notes": ["Sites are numbered by element in the order of the structure's list, and are given only where an element's atoms differ by 0.05 e or more.", "A Bader charge is not an oxidation state: in a salt it's usually smaller, and in an alloy it also counts how the atoms share the space.", "Our own script averages the atoms' charges, and gives any maximum of the density on a bond between two like atoms of a non-metal or metalloid to those atoms.", "Electrons between the atoms, as in an electride, count as an atom's unless the density has a maximum there.", "The values leave out spin–orbit coupling."], "values": {"mean_charges_e": {"Mg": 1.65, "Au": -0.43, "In": 0.92}, "charges_of_unlike_sites_e": {"Au1": -0.27, "Au2": -0.51}, "mean_basin_volumes_Å3": {"Mg": 5.7, "Au": 20.7, "In": 15.5}}, "structure": {"cell": {"a": 5.033, "c": 11.474}, "sites": [["Mg", "2a", 0, 0, 0], ["Au", "4e", 0, 0, 0.2451], ["Au", "8g", 0, 0.5, 0.1244], ["In", "2b", 0, 0, 0.5]], "relaxed_in": "r²SCAN", "starting_structure": "a calculated one from the Alexandria database"}, "ground_state": {"method": "r²SCAN", "program": "our DFT code", "energy_above_hull_meV_per_atom": 38, "magnetic_order": "none"}, "notes_on_the_results": {"notes": ["The remaining notes are on the crystal's structure and ground state.", "The crystal's relaxation began in space group Fmmm with 8 atoms in the primitive cell, and ended within 0.03 Å of the higher symmetry of space group I4/mmm.", "Another structure of this formula, one from Alexandria in space group Amm2, lies 19 meV per atom below the crystal."]}, "run_times": {"this_property": ["Our DFT code, r²SCAN single point with Bader charges (8 atoms, 600 k-points): 20 s on 4 vCPUs (AMD EPYC)."]}}